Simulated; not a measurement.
{"formula": "Cu2TeS3", "space_group": "Cc", "property": "piezoelectric response", "method": {"name": "r²SCAN, from the Berry phases and stresses of strained cells, the Born charges and the vibrations at Γ, at 0 K", "program": "dft", "known_error": "In our tests of r²SCAN on three crystals like wurtzite, d₃₃ was 2 to 20% from the measured one, and a soft crystal's coefficients, or those whose electrons' and atoms' parts largely cancel, can be much further off."}, "notes": ["The coefficients are the independent ones of one domain, in Voigt's notation, with x along a and y in the plane of a and b. e is for a held strain, and d for a free crystal. Both change sign in the inverted crystal.", "The values leave out spin–orbit coupling.", "The remaining notes are on the crystal's structure and ground state.", "r²SCAN puts Cu's and Ag's filled d levels too high, so such a compound's gap is typically 0.6 to 1.1 eV too narrow, and can close."], "structure": {"cell": {"a": 6.412, "b": 10.98, "c": 7.232, "beta": 108.11}, "sites": [["Cu", "4a", 0, 0.0588, 0], ["Cu", "4a", 0.0409, 0.2603, 0.5118], ["Te", "4a", 0.0145, 0.3691, 0.975], ["S", "4a", 0.3651, 0.058, 0.04], ["S", "4a", 0.4012, 0.3977, 0.1589], ["S", "4a", 0.4087, 0.281, 0.6783]], "relaxed_in": "r²SCAN", "starting_structure": "a calculated one from the Alexandria database"}, "values": {"largest_longitudinal_e_C_per_m2": 0.74, "largest_longitudinal_d_pC_per_N": 19.9, "largest_shear_d_pC_per_N": 29.7, "size_of_hydrostatic_d_pC_per_N": 9.9, "largest_longitudinal_g_mV_m_per_N": 144, "largest_thickness_coupling_k2_percent": 4.9, "largest_shear_thickness_coupling_k2_percent": 5.3, "largest_clamped_film_e31f_C_per_m2": 0.48, "largest_harvesting_figure_GPa": 1.8, "e_C_per_m2": {"e11": -0.01, "e12": 0.01, "e13": -0.15, "e15": 0.12, "e24": 0.12, "e26": 0.03, "e31": 0.32, "e32": 0.26, "e33": 0.72, "e35": 0.19}, "d_pC_per_N": {"d11": -1.0, "d12": 1.3, "d13": -0.8, "d15": 13.5, "d24": 6.0, "d26": 2.6, "d31": -1.3, "d32": 0.9, "d33": 10.3, "d35": 29.4}, "elastic_constants_GPa": {"C11": 103, "C12": 42.3, "C13": 26.7, "C22": 103, "C23": 33.1, "C33": 90.8, "C44": 23.4, "C55": 9.3, "C66": 33.3, "C15": 4.7, "C25": -4.1, "C35": -7.0, "C46": -9.3}}, "ground_state": {"method": "r²SCAN", "program": "dft", "energy_above_hull_meV_per_atom": 57, "magnetic_order": "none"}, "notes_on_the_results": {"notes": ["The longitudinal e is largest in size along (x, y, z) = (0.20, 0.00, 0.98), at +0.74 C/m². Of that, +0.49 comes from the electrons with the atoms held, and +0.25 from the atoms' shifts, to which the vibration at 56 cm⁻¹ (67% Cu, 17% Te and 15% S, by kinetic energy) gives +0.17.", "A plate's most nearly longitudinal thickness vibration has a coupling k² of up to 4.9%, with the plate's normal along (x, y, z) = (0.45, 0.00, 0.89). Along it, the static permittivity with the cell held is 14.2, and the stiffness against stretching is 69 GPa. A shear thickness vibration's k² is up to 5.3%, with the normal along (x, y, z) = (−0.03, 0.00, 1.00). Its motion is along (x, y, z) = (1.00, 0.00, 0.08), with an e of 0.24 C/m² in size and a stiffness at zero field of 8.3 GPa. The static permittivity along that normal is 13.5.", "In a film that its substrate holds in the plane, the transverse coefficient e₃₁,f, which is the charge on its faces for a stretch in the plane, is up to 0.48 C/m² in size, with the film's normal along c, which is (x, y, z) = (−0.31, 0.00, 0.95). With that normal, e₃₁,f is +0.48 C/m² for a stretch along (x, y, z) = (0.95, 0.00, 0.31), against +0.14 for one across that. Of the +0.48, +0.42 comes from the electrons with the atoms held, and +0.06 from the atoms' shifts, to which the vibration at 146 cm⁻¹ (55% S, 30% Cu and 15% Te, by kinetic energy) gives +0.26. The harvesting figure e₃₁,f²/ε is up to 1.8 GPa, with the normal along c, which is (x, y, z) = (−0.31, 0.00, 0.95), where the film's relative permittivity is 14.1.", "In size, the largest longitudinal d is 19.9 pC/N, along (x, y, z) = (0.52, 0.00, 0.85). The largest voltage coefficient g of a plate with electrodes on its faces, which is d over the free crystal's permittivity, both along its normal, is 144 mV m/N, along (x, y, z) = (0.51, 0.00, 0.86). The largest shear coefficient of any cut is 29.7 pC/N in size, with the field along (x, y, z) = (−0.07, 0.00, 1.00), and the shear in a plane that contains the field. The hydrostatic coefficient, which is the polarisation that an equal pressure on all sides gives, is 9.9 pC/N in size."]}, "run_times": {"this_property": ["r²SCAN DFPT Γ-point phonons, permittivity and Born charges with their ground state (12 atoms, 100 k-points, further k-points of its own for the field's response): 2.6 min on 16 vCPUs (Intel Xeon).", "r²SCAN single point with Berry-phase polarisation, 5 runs (12 atoms, 180 k-points): 26 to 27 s each on 4 vCPUs (AMD EPYC), summing to 2.2 min.", "r²SCAN single point with Berry-phase polarisation, 4 runs (12 atoms, 180 k-points): 11 to 24 s each on 16 vCPUs, summing to 67 s.", "Together these used 68 vCPU-minutes."]}}